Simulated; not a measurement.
{"formula": "UON", "space_group": "Pnma", "property": "effective masses", "method": {"name": "r²SCAN without spin–orbit coupling or phonons, as the bare bands' conductivity masses, averaged over each edge's carriers at 300 K", "program": "The DFT code and BoltzTraP2 26.3.1"}, "notes": ["A carrier's mass is the harmonic mean over directions.", "The distance to the next band is the least at one k-point, among the states within 0.1 eV of the edge.", "The moments are held in their order, which a real crystal may have lost at 300 K. Another order, even of nearly the same energy, can halve or double a heavy mass.", "In reality an actinide's 5f bands are much changed by spin–orbit coupling and by correlation, which are left out, so the figures for any edge that is made of them are only a rough guide.", "The remaining notes are on the crystal's structure and ground state.", "A partly filled 5f shell has several states in r²SCAN, and a calculation can end in one that is up to 0.1 eV per atom above the lowest, with another gap and another ranking of the magnetic orders. In our tests against measurement, r²SCAN bound U₂N₃ too strongly, by 0.12 to 0.15 eV per atom, though it had UN's formation energy right.", "The ground state's moments on uranium are the spins alone, without the orbital moments that spin–orbit coupling brings. The real moments on uranium, and their order, may be quite different, or they may vanish.", "r²SCAN puts the filled 5f levels of uranium too high and the empty ones too low, so the real gap may be much wider than r²SCAN's.", "The ground state's two gaps alone don't show whether spin–orbit coupling has inverted the bands.", "With spin–orbit coupling a gap in r²SCAN is usually too narrow, unless the bands are inverted, so it needn't be nearer the real one than the gap without.", "r²SCAN can choose the wrong magnetic order, or give one to a crystal that really has none."], "caution": "Some of these results are doubtful; see the notes after them.", "structure": {"cell": {"a": 7.535, "b": 3.776, "c": 5.392}, "sites": [["U", "4c", 0.127, 0.25, 0.235], ["O", "4c", 0.3837, 0.25, 0.9706], ["N", "4c", 0.3701, 0.25, 0.4698]], "relaxed_in": "r²SCAN", "starting_structure": "a calculated one from the Alexandria database"}, "values": {"electron_mass_mₑ": 6.6, "electron_masses_by_direction_mₑ": {"along b": 3.5, "along a": 8.6, "along c": 17}, "electron_density_of_states_mass_mₑ": 13, "effective_density_of_conduction_states_at_300_K_per_cm3": 1.2e+21, "conduction_bottom_at": "Γ", "distance_to_the_next_conduction_band_of_its_spin_eV": 0.0, "hole_mass_mₑ": 5.1, "hole_masses_by_direction_mₑ": {"along c": 3.3, "along b": 4.0, "along a": 29}, "hole_density_of_states_mass_mₑ": 4.9, "effective_density_of_valence_states_at_300_K_per_cm3": 2.7e+20, "valence_top_at": "Γ", "distance_to_the_next_valence_band_of_its_spin_eV": 0.04}, "ground_state": {"method": "r²SCAN", "program": "dft", "energy_above_hull_meV_per_atom": 0, "magnetic_order": "antiferromagnetic", "kind_of_order_is_decided_in_this_method": false}, "notes_on_the_results": {"notes": ["Spin–orbit coupling, which is left out, takes much of r²SCAN's gap, so the real masses may be far from these, and even several times lighter.", "The gap of these bands, 0.39 eV, is well under HSE06's, 2.20, so their edges may be other states than the real ones, or have other shapes.", "The remaining notes are on the crystal's structure and ground state.", "The magnetic order is undecided, since the lowest states are too close to rank with confidence.", "The gap depends on the order: in r²SCAN and on the same k-points, another state, with a net moment of 1.0 μB per formula unit, has no gap."], "on_the_method": {"known_error": "We have no test on magnets or on bands as narrow as its electrons' and holes', whose masses depend strongly on the functional, and whose real carriers often hop as small polarons."}}, "run_times": {"this_property": ["r²SCAN single point with band energies, 6 runs (12 atoms, 600 k-points, spin-polarised): from 24 s to 1.7 min (both of those: bands at 320 k-points) on 16 vCPUs, summing to 5.3 min.", "BoltzTraP2, band interpolation and Boltzmann transport (12 atoms, 16 bands, 534 irreducible k-points): 46 s on 4 vCPUs (AMD EPYC).", "Together these used 88 vCPU-minutes."]}}